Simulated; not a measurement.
{"formula": "Ca2Mg5Pt3", "space_group": "Cmc2_1", "property": "electric field gradients and quadrupole couplings", "method": {"name": "r²SCAN", "program": "dft", "known_error": "These runs use's own PAW data, which differ from the ground state's."}, "notes": ["The gradients are for atoms at rest. Vzz is the tensor's principal value of largest size. A coupling is the size of eQVzz/h, for the isotope's tabulated quadrupole moment Q (Stone, IAEA, INDC(NDS)-0833, 2021). A site's number counts its element's sites in the structure's order.", "Spin–orbit coupling is left out, which can move the gradients at and beside Pt. In our tests it moved some heavy elements' by next to nothing, and Bi's in Bi₂Se₃ by over half."], "caution": "Some of these results are doubtful; see the notes after them.", "structure": {"cell": {"a": 4.324, "b": 26.537, "c": 7.306}, "sites": [["Ca", "4a", 0, 0.026, 0], ["Ca", "4a", 0, 0.3243, 0.0817], ["Mg", "4a", 0, 0.0947, 0.3875], ["Mg", "4a", 0, 0.2078, 0.8799], ["Mg", "4a", 0, 0.2114, 0.2744], ["Mg", "4a", 0, 0.371, 0.543], ["Mg", "4a", 0, 0.4448, 0.1672], ["Pt", "4a", 0, 0.1124, 0.7557], ["Pt", "4a", 0, 0.2665, 0.5772], ["Pt", "4a", 0, 0.4559, 0.7873]], "relaxed_in": "r²SCAN", "starting_structure": "a calculated one from the Alexandria database"}, "values": {"sites": {"Ca1": {"Vzz_1e21_V_per_m2": 0.97, "asymmetry": 0.08, "isotope": "43Ca", "quadrupole_coupling_size_MHz": 0.956, "highest_NQR_line_MHz": 0.205}, "Ca2": {"Vzz_1e21_V_per_m2": 3.22, "asymmetry": 0.37, "isotope": "43Ca", "quadrupole_coupling_size_MHz": 3.18, "highest_NQR_line_MHz": 0.671}, "Mg1": {"Vzz_1e21_V_per_m2": 1.42, "asymmetry": 0.04, "isotope": "25Mg", "quadrupole_coupling_size_MHz": 6.82, "highest_NQR_line_MHz": 2.04}, "Mg2": {"Vzz_1e21_V_per_m2": -0.38, "asymmetry": 0.22, "isotope": "25Mg", "quadrupole_coupling_size_MHz": 1.83, "highest_NQR_line_MHz": 0.544}, "Mg3": {"Vzz_1e21_V_per_m2": 1.41, "asymmetry": 0.46, "isotope": "25Mg", "quadrupole_coupling_size_MHz": 6.79, "highest_NQR_line_MHz": 1.96}, "Mg4": {"Vzz_1e21_V_per_m2": -1.24, "asymmetry": 0.88, "isotope": "25Mg", "quadrupole_coupling_size_MHz": 5.96, "highest_NQR_line_MHz": 1.61}, "Mg5": {"Vzz_1e21_V_per_m2": -0.66, "asymmetry": 0.64, "isotope": "25Mg", "quadrupole_coupling_size_MHz": 3.16, "highest_NQR_line_MHz": 0.886}, "Pt1": {"Vzz_1e21_V_per_m2": 9.78, "asymmetry": 0.73, "Vzz_axis": "towards a neighbouring Ca"}, "Pt2": {"Vzz_1e21_V_per_m2": -3.18, "asymmetry": 0.98}, "Pt3": {"Vzz_1e21_V_per_m2": -11.4, "asymmetry": 0.15, "Vzz_axis": "along b"}}}, "ground_state": {"method": "r²SCAN", "program": "dft", "energy_above_hull_meV_per_atom": 41, "magnetic_order": "none"}, "notes_on_the_results": {"notes": ["At Pt2, a coarser mesh of k-points changes the gradient by 13%.", "By Löwdin's projections in the DFT code, Pt1's d orbitals hold 9.43 electrons, and dxy + dx²−y² − (dxz + dyz)/2 − dz² is +0.02, with z along the axis of Vzz; Pt2's d orbitals hold 9.50 electrons, and dxy + dx²−y² − (dxz + dyz)/2 − dz² is 0.00, with z along the axis of Vzz; Pt3's d orbitals hold 9.44 electrons, and dxy + dx²−y² − (dxz + dyz)/2 − dz² is −0.01, with z along the axis of Vzz. These counts move charge from anions to cations, so they compare only between sites with like neighbours, and to about 0.03 electron. A positive imbalance makes Vzz more positive, but uneven p orbitals, which aren't counted, often outweigh it.", "The gradient at Pt1, Pt2 and Pt3 is what is left of large parts that cancel.", "At Ca1, Ca2, Mg1, Mg2, Mg3, Mg4 and Mg5, a coarser mesh of k-points may change the gradient by up to a quarter, or by 0.04 × 10²¹ V/m² where it is small.", "We haven't compared a gradient at Pt1, Pt2 and Pt3 with measurement, so the known error doesn't cover it.", "Where the asymmetry is near 1, Vzz's sign and axis say little."]}, "run_times": {"this_property": ["r²SCAN single point with electric field gradients (20 atoms, 450 k-points): 5.5 min on 4 vCPUs (Intel Xeon).", "r²SCAN single point with electric field gradients on a coarser k-mesh as a check (20 atoms, 288 k-points): 3.7 min on 4 vCPUs (Intel Xeon).", "r²SCAN single point (20 atoms, 288 k-points): 73 s on 16 vCPUs (Intel Xeon).", "Together these used 56 vCPU-minutes."]}}